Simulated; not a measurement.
{"formula": "Ag3InF7", "space_group": "Cm", "property": "Bader charges", "method": {"name": "r²SCAN, with Bader's analysis of the density", "program": "our DFT code", "known_error": "In our tests on over 100 crystals, our DFT code's and VASP's mean charges of an element differed by 0.01 e in the median, and by about 0.3 e at most, in perchlorates, where our DFT code's match a calculation with all the electrons."}, "notes": ["Sites are numbered by element in the order of the structure's list, and are given only where an element's atoms differ by 0.05 e or more.", "A Bader charge is not an oxidation state: in a salt it's usually smaller, and in an alloy it also counts how the atoms share the space.", "Our own script averages the atoms' charges, and gives any maximum of the density on a bond between two like atoms of a non-metal or metalloid to those atoms.", "Electrons between the atoms, as in an electride, count as an atom's unless the density has a maximum there.", "The remaining notes are on the crystal's structure and ground state.", "Without a U, r²SCAN can turn an insulating oxide or halide with moments into a metal.", "r²SCAN can give a metal moments that are too large, or that the real one lacks, and can choose the wrong order."], "caution": "The crystal's structure or ground state is in some doubt; see the notes after the results.", "values": {"mean_charges_e": {"Ag": 0.98, "In": 2.2, "F": -0.73}, "charges_of_unlike_sites_e": {"Ag1": 0.86, "Ag2": 1.03, "F1": -0.73, "F2": -0.7, "F3": -0.76, "F4": -0.73, "F5": -0.74}, "mean_basin_volumes_Å3": {"Ag": 18.3, "In": 11.1, "F": 13.1}}, "structure": {"cell": {"a": 7.935, "b": 7.602, "c": 6.657, "beta": 128.29}, "sites": [["Ag", "2a", 0, 0, 0], ["Ag", "4b", 0.0247, 0.2443, 0.5228], ["In", "2a", 0.5081, 0, 0.0496], ["F", "2a", 0.1606, 0, 0.7946], ["F", "2a", 0.4151, 0, 0.315], ["F", "2a", 0.8271, 0, 0.1811], ["F", "4b", 0.1203, 0.2656, 0.2679], ["F", "4b", 0.4384, 0.1955, 0.7798]], "relaxed_in": "r²SCAN", "starting_structure": "a calculated one from the Alexandria database"}, "ground_state": {"method": "r²SCAN", "program": "our DFT code", "energy_above_hull_meV_per_atom": 37, "magnetic_order": "ferromagnetic", "kind_of_order_is_decided_in_this_method": false}, "notes_on_the_results": {"notes": ["The remaining notes are on the crystal's structure and ground state.", "The magnetic order is undecided, since the lowest states are too close to rank with confidence.", "The ground state's Fermi level lies about 0.3 eV below a gap of about 1.4 eV, with 1 hole between them for every 11 atoms."]}, "run_times": {"this_property": ["Our DFT code, r²SCAN single point with Bader charges (11 atoms, 768 k-points, spin-polarised): 69 s on 16 vCPUs (AMD EPYC)."]}}